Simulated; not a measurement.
{"material": "Hf0.5Zr0.5O2 with Si on 6.25% of the cation sites and Ce on 6.25% of the cation sites, stress-free", "series": ["Hf0.5Zr0.5O2 with n Si on cation sites and n Ce on cation sites, in a cell of 32 formula units, stress-free: the number n changes", "Fluorite oxides with 2 Si on cation sites and 2 Ce on cation sites, in a cell of 32 formula units, stress-free: the host changes", "Hf0.5Zr0.5O2 with 2 Si on cation sites and 2 X on cation sites, in a cell of 32 formula units, stress-free: the element X changes"], "method": "Plane-wave PAW DFT in our DFT code, with static nuclei, in a neutral periodic cell of 32 formula units, Hf14Zr14Si2Ce2O64. Structures were searched with the learned potential PET-MAD, which also proposed the steps, and relaxed on r²SCAN+rVV10's forces at the k-point (¼, ¼, ¼). Values in r²SCAN, PBEsol and LDA are each relaxed again in that functional, on its own lattice, and HSE06's are single points on the r²SCAN+rVV10 structures. Energies, gaps and charges are taken on four k-points that include Γ, after a search for lower electronic states, which also tries spin in the main method, and in the others if the gap is narrow. A gap is between the last filled and the first empty level there, a defect's included. The smooth cutoff is centred at 570 eV, or 510 eV in HSE06. The cell's edges are free and its angles held, but for the monoclinic phase's own. The polar phase's long axis is a, its polar and spacer layers alternate along b, and its polar axis is c. Space groups are those of the pure oxides. Each phase was tested for a plateau by relaxing its atoms further, towards 0.001 eV/Å, and then its cell if they moved, and any fall of over 0.5 meV per formula unit was kept. The cations are in one fixed quasi-random arrangement. VASP 6.6.1 repeated the r²SCAN+rVV10 points at (¼, ¼, ¼) and 600 eV. Coordinations are Hoppe's effective ones, with their weighted bond lengths. The search for the tetragonal phase leans against forms in which Hf and Zr lose their eighth bond, and of two searches for a sevenfold phase, one that keeps it whole is preferred to one that half collapses. Two cells' levels are lined up by the mean electrostatic potential at their O atoms. There is no vibrational, surface or interface energy.", "known_errors": ["The checks against measurements give mean differences, for r²SCAN+rVV10 unless another method is named. Our marks were set beforehand. A value's is in brackets, and changes between compositions or stresses have to be within 50% of their size, with 80% going the right way.", "The polar phase's lattice constants, against measured ones of HfO2 with Ce, Y or Zr and of ZrO2: 0.6% off on 16 values (mark 1%). This met our marks.", "The HSE06 gap, against a film of Hf0.5Zr0.5O2: 6% too high on 1 value (mark 10%). This met our marks.", "The tetragonal phase's energy over the monoclinic's at 0 K, against the heats of that change in hot HfO2 and ZrO2: 28% too high on 2 values (mark 30%); the change is 98% off. This missed our marks.", "Whether the dopants with which one lab found a high remanent polarisation (Y, La, Sr, Ba, Nd, Sm and Er) favour polar over monoclinic HfO2, at 6.25%, more than those with a low one (Al, Ga, In, Mg, Co and Ni): 42 of 42 pairs go the right way. This met our marks. The order within either group wasn't tested.", "Which way HfO2's phases move with more Y, Sr, Ba, Mg or Ce, against experiment: 5 of 6 go the right way. This met our marks. The wrong one is Mg's.", "Other dopants weren't checked, nor the effects of vacancies or strain.", "VASP's r²SCAN+rVV10 differs by 6% on 23 energies (of 36 meV per formula unit on average).", "In undoped crystals, on 33 energies (of 47 meV per formula unit on average), the differences from the RPA are 6% for r²SCAN+rVV10, 33% for r²SCAN, 13% for PBEsol, 35% for LDA and 50% for HSE06.", "A doped cell's stress-free phases are searched twice, the second time harder. So a lower form may remain.", "Another quasi-random arrangement of the dopants changed 84 energies between phases by 24% on average, and 28 meV per formula unit at most."], "doubts": ["Some of these results are doubtful; see the notes after them."], "energy_over_the_polar_phase_meV_per_formula_unit": {"monoclinic (P2₁/c)": {"r²SCAN+rVV10": -30.2, "PBEsol": -44.9, "LDA": -31.8, "HSE06": -57.8, "r²SCAN+rVV10 in VASP": -30.6, "methods_agree_on_the_sign": "yes among these, but the polar phase isn't kept in r²SCAN"}, "antipolar orthorhombic (Pbca)": {"r²SCAN+rVV10": 16.3, "PBEsol": 16.5, "LDA": 12.9, "HSE06": 26.1, "r²SCAN+rVV10 in VASP": 15.4, "methods_agree_on_the_sign": "yes among these, but the polar phase isn't kept in r²SCAN"}, "tetragonal (P4₂/nmc)": {"r²SCAN+rVV10": -71.0, "PBEsol": -61.3, "LDA": -80.0, "HSE06": -69.1, "r²SCAN+rVV10 in VASP": -71.2, "methods_agree_on_the_sign": "yes among these, but the polar phase isn't kept in r²SCAN"}}, "lowest_of_these": {"r²SCAN+rVV10": "tetragonal", "PBEsol": "tetragonal", "LDA": "tetragonal", "HSE06": "tetragonal", "r²SCAN+rVV10 in VASP": "tetragonal"}, "r²SCAN+rVV10_over_the_polar_phase_in_two_other_quasi_random_arrangements_searched_once_meV_per_formula_unit": [{"monoclinic": -40.4, "antipolar": 2.0, "tetragonal": -62.2}, {"monoclinic": -30.6, "antipolar": 18.6, "tetragonal": -53.0}], "changes": {"from": "Hf0.5Zr0.5O2, stress-free", "the monoclinic (P2₁/c) phase's energy over the polar phase's, in meV per formula unit": {"r²SCAN+rVV10": 8.7, "PBEsol": 11.5, "LDA": 12.4, "HSE06": 7.8, "methods_agree_on_the_sign": "yes among these, but the polar phase isn't kept in r²SCAN"}, "the antipolar orthorhombic (Pbca) phase's energy over the polar phase's, in meV per formula unit": {"r²SCAN+rVV10": 33.1, "PBEsol": 30.5, "LDA": 28.8, "HSE06": 36.6, "methods_agree_on_the_sign": "yes among these, but the polar phase isn't kept in r²SCAN"}, "the tetragonal (P4₂/nmc) phase's energy over the polar phase's, in meV per formula unit": {"r²SCAN+rVV10": -124.9, "PBEsol": -111.8, "LDA": -119.2, "HSE06": -123.3, "methods_agree_on_the_sign": "yes among these, but the polar phase isn't kept in r²SCAN"}, "the polar phase's gap, in eV": {"r²SCAN+rVV10": -2.09, "PBEsol": -1.84, "LDA": -1.79, "HSE06": -1.63, "methods_agree_on_the_sign": "yes among these, but the polar phase isn't kept in r²SCAN"}, "the polar phase's last filled and first empty levels, in eV": {"HSE06": [0.02, -1.61]}}, "phases": {"polar orthorhombic (Pca2₁)": {"search": "PET-MAD relaxed 83 starts, of which 66 kept this phase, and r²SCAN+rVV10 refined 5.", "r²SCAN+rVV10": {"a_b_c_A": [5.292, 5.061, 5.072], "volume_per_cation_site_A3": 33.96, "by_element": {"Si": {"coordination": 4.3, "bond_A": 1.709, "bader_charge_e": 3.28}, "Hf": {"coordination": 6.5, "bond_A": 2.122, "bader_charge_e": 2.73}, "Zr": {"coordination": 6.5, "bond_A": 2.137, "bader_charge_e": 2.69}, "Ce": {"coordination": 6.6, "bond_A": 2.259, "bader_charge_e": 2.42}, "O": {"coordination": 3.0, "bond_A": 2.081, "bader_charge_e": -1.36}}, "mean_anion_shifts_from_fluorite_A": {"tetragonal_along_a": 0.367, "polar_along_c": 0.234, "antipolar_along_c": 0.256}, "rms_shift_from_the_pure_phase_A": 0.23}, "PBEsol": {"a_b_c_A": [5.281, 5.055, 5.065]}, "LDA": {"a_b_c_A": [5.229, 5.016, 5.024]}, "gap_eV": {"r²SCAN+rVV10": 2.49, "PBEsol": 2.19, "LDA": 2.26, "HSE06": 4.09}}, "monoclinic (P2₁/c)": {"search": "PET-MAD relaxed 59 starts, of which 59 kept this phase, and r²SCAN+rVV10 refined 4.", "r²SCAN+rVV10": {"a_b_c_A": [5.374, 5.132, 5.132], "angles_deg": [90.0, 90.0, 98.1], "volume_per_cation_site_A3": 35.03, "by_element": {"Si": {"coordination": 4.4, "bond_A": 1.715, "bader_charge_e": 3.29}, "Hf": {"coordination": 6.4, "bond_A": 2.12, "bader_charge_e": 2.72}, "Zr": {"coordination": 6.4, "bond_A": 2.126, "bader_charge_e": 2.68}, "Ce": {"coordination": 6.4, "bond_A": 2.249, "bader_charge_e": 2.42}, "O": {"coordination": 3.0, "bond_A": 2.08, "bader_charge_e": -1.36}}}, "r²SCAN": {"a_b_c_A": [5.391, 5.148, 5.151], "angles_deg": [90.0, 90.0, 98.3]}, "PBEsol": {"a_b_c_A": [5.362, 5.129, 5.144], "angles_deg": [90.0, 90.0, 98.6]}, "LDA": {"a_b_c_A": [5.312, 5.085, 5.1], "angles_deg": [90.0, 90.0, 98.6]}, "gap_eV": {"r²SCAN+rVV10": 2.41, "r²SCAN": 2.36, "PBEsol": 2.14, "LDA": 2.2, "HSE06": 4.02}, "last_filled_and_first_empty_levels'_shifts_from_the_polar_phase_eV": {"HSE06": [-0.07, -0.15]}}, "antipolar orthorhombic (Pbca)": {"search": "PET-MAD relaxed 67 starts, of which 67 kept this phase, and r²SCAN+rVV10 refined 5.", "r²SCAN+rVV10": {"a_b_c_A": [5.239, 5.032, 5.092], "volume_per_cation_site_A3": 33.55, "by_element": {"Si": {"coordination": 4.3, "bond_A": 1.72, "bader_charge_e": 3.27}, "Hf": {"coordination": 6.7, "bond_A": 2.132, "bader_charge_e": 2.73}, "Zr": {"coordination": 6.7, "bond_A": 2.145, "bader_charge_e": 2.69}, "Ce": {"coordination": 6.7, "bond_A": 2.263, "bader_charge_e": 2.41}, "O": {"coordination": 3.1, "bond_A": 2.091, "bader_charge_e": -1.36}}}, "r²SCAN": {"a_b_c_A": [5.251, 5.047, 5.108]}, "PBEsol": {"a_b_c_A": [5.231, 5.026, 5.084]}, "LDA": {"a_b_c_A": [5.189, 4.986, 5.039]}, "gap_eV": {"r²SCAN+rVV10": 2.19, "r²SCAN": 2.16, "PBEsol": 1.94, "LDA": 1.98, "HSE06": 3.79}, "last_filled_and_first_empty_levels'_shifts_from_the_polar_phase_eV": {"HSE06": [0.22, -0.08]}}, "tetragonal (P4₂/nmc)": {"search": "PET-MAD relaxed 75 starts, of which 75 kept this phase, and r²SCAN+rVV10 refined 6.", "r²SCAN+rVV10": {"a_b_c_A": [5.256, 5.085, 5.059], "volume_per_cation_site_A3": 33.8, "by_element": {"Si": {"coordination": 4.0, "bond_A": 1.659, "bader_charge_e": 3.31}, "Hf": {"coordination": 6.3, "bond_A": 2.122, "bader_charge_e": 2.74}, "Zr": {"coordination": 6.2, "bond_A": 2.129, "bader_charge_e": 2.69}, "Ce": {"coordination": 7.2, "bond_A": 2.291, "bader_charge_e": 2.43}, "O": {"coordination": 2.9, "bond_A": 2.076, "bader_charge_e": -1.37}}, "rms_shift_from_the_pure_phase_A": 0.28, "share_of_Hf_and_Zr_with_eight_bonds_of_those_that_vacancies_allow": 0.54}, "r²SCAN": {"a_b_c_A": [5.281, 5.096, 5.069]}, "PBEsol": {"a_b_c_A": [5.241, 5.08, 5.053]}, "LDA": {"a_b_c_A": [5.058, 5.074, 5.034]}, "gap_eV": {"r²SCAN+rVV10": 2.44, "r²SCAN": 2.39, "PBEsol": 2.12, "LDA": 2.25, "HSE06": 3.99}, "last_filled_and_first_empty_levels'_shifts_from_the_polar_phase_eV": {"HSE06": [-0.12, -0.22]}}, "non-polar orthorhombic (Pbcn)": {"search": "PET-MAD relaxed 27 starts, of which 0 kept this phase, and r²SCAN+rVV10 refined 2.", "not_found": "In r²SCAN+rVV10 it relaxed to a structure nearer to the tetragonal phase. It ended 0.28 Å rms from the pure tetragonal phase, with 0 atoms over 0.7 Å from its sites, and 10% of the way to the polar phase. That end lies at -71.0 meV per formula unit from the polar phase."}}, "r²SCAN+rVV10_structure_of_the_polar_phase": {"cell_A": [[10.585, 0.0, 0.0], [0.0, 10.121, 0.0], [0.0, 0.0, 10.145]], "fractional_positions": {"Si": "0.0249 0.9749 0.0416; 0.5465 0.4594 0.4781", "Hf": "0.0200 0.0139 0.4921; 0.9813 0.2458 0.7503; 0.0010 0.4984 0.5129; 0.9758 0.7327 0.2574; 0.2687 0.2466 0.5053; 0.2541 0.7494 0.5093; 0.4879 0.2381 0.2406; 0.4877 0.2565 0.7472; 0.5122 0.5111 0.9991; 0.4788 0.7392 0.2627; 0.7313 0.0191 0.7475; 0.7583 0.2454 0.9873; 0.7761 0.2340 0.4896; 0.7624 0.7481 0.0066", "Zr": "0.9837 0.2294 0.2305; 0.0163 0.5140 0.9949; 0.9893 0.7579 0.7564; 0.2393 0.0116 0.2495; 0.2259 0.0221 0.7570; 0.2595 0.2462 0.9923; 0.2352 0.5168 0.7445; 0.2623 0.7450 0.0061; 0.5109 0.0083 0.9960; 0.5141 0.0160 0.4965; 0.7303 0.0013 0.2418; 0.7345 0.5006 0.2460; 0.7448 0.5173 0.7475; 0.7702 0.7555 0.5122", "Ce": "0.2314 0.5012 0.2594; 0.4852 0.7443 0.7420", "O": "0.1300 0.1198 0.1093; 0.1164 0.1503 0.3649; 0.1368 0.1482 0.6156; 0.1198 0.1707 0.8625; 0.0656 0.3925 0.1591; 0.1736 0.4086 0.4532; 0.0657 0.4164 0.6887; 0.1845 0.4221 0.9328; 0.1227 0.6512 0.1291; 0.0873 0.6335 0.3867; 0.1273 0.6550 0.6314; 0.1173 0.6561 0.8787; 0.0611 0.9035 0.1859; 0.1811 0.9152 0.4242; 0.0658 0.9209 0.6758; 0.1584 0.9268 0.9465; 0.3874 0.1045 0.1236; 0.3670 0.1201 0.3733; 0.3927 0.1217 0.6237; 0.3634 0.1144 0.8726; 0.3203 0.3283 0.1746; 0.4328 0.3665 0.4157; 0.3180 0.3450 0.6800; 0.4283 0.3486 0.9214; 0.3895 0.6138 0.1224; 0.3324 0.6446 0.3637; 0.3674 0.6138 0.6197; 0.3638 0.6076 0.8787; 0.3167 0.8443 0.1801; 0.4314 0.8508 0.4318; 0.3107 0.8616 0.6741; 0.4114 0.8533 0.9276; 0.6370 0.1401 0.1179; 0.6170 0.1417 0.3685; 0.6417 0.1594 0.6220; 0.6053 0.1407 0.8701; 0.5712 0.4006 0.1614; 0.6761 0.3902 0.4156; 0.5618 0.4214 0.6371; 0.6672 0.3950 0.8957; 0.6362 0.6440 0.1385; 0.5712 0.5972 0.3903; 0.6537 0.6514 0.6332; 0.6201 0.6383 0.8878; 0.5650 0.9030 0.1729; 0.6771 0.9020 0.4173; 0.5736 0.9231 0.6666; 0.6764 0.9049 0.9196; 0.9014 0.0830 0.0973; 0.8678 0.1008 0.3606; 0.8887 0.1136 0.6134; 0.8484 0.1332 0.8545; 0.8147 0.3294 0.1657; 0.9270 0.3454 0.4055; 0.8281 0.3630 0.6462; 0.9180 0.3599 0.9136; 0.8812 0.5970 0.1296; 0.8398 0.6129 0.3807; 0.8928 0.6214 0.6322; 0.8651 0.6267 0.8789; 0.8135 0.8331 0.1852; 0.9342 0.8456 0.4320; 0.8234 0.8558 0.6849; 0.9342 0.8643 0.9547"}}, "notes_on_the_results": {"doubts": ["In r²SCAN, the polar phase relaxed to a structure nearer to the tetragonal phase. It ended 0.40 Å rms from the pure tetragonal phase, with 3 atoms over 0.7 Å from its sites, and 30% of the way to the polar phase.", "The cell that is listed as the monoclinic phase is strongly distorted, and lies 30% of the way to the tetragonal phase.", "The cell that is listed as tetragonal is so only on average. It has distorted with the cell's own period, and only 54% of the Hf and Zr that could have eight bonds keep them. An undistorted tetragonal phase would lie higher."]}, "run_times": ["one phase's search with PET-MAD, and its r²SCAN+rVV10 relaxations in our DFT code, 20 runs (96 atoms): 152 to 798 s each on 8 vCPUs (AMD EPYC, AMD EPYC 9755, Intel Xeon, Intel Xeon 6975P-C).", "tighter r²SCAN+rVV10 relaxations of the phases in our DFT code, 12 runs (96 atoms): 64 to 127 s each on 8 vCPUs (AMD EPYC 9755).", "r²SCAN+rVV10 single points in our DFT code, with a search for lower electronic states and Bader charges (96 atoms): 1,309 s on 8 vCPUs (AMD EPYC 9755).", "the phases, bands and saddle relaxed again in r²SCAN, in our DFT code, with steps from PET-MAD (96 atoms): 445 s on 8 vCPUs (AMD EPYC 9755).", "tighter r²SCAN relaxations of the phases in our DFT code (96 atoms): 181 s on 8 vCPUs (AMD EPYC 9755).", "r²SCAN single points in our DFT code, with a search for lower electronic states (96 atoms): 384 s on 8 vCPUs (AMD EPYC 9755).", "the phases, bands and saddle relaxed again in PBEsol, in our DFT code, with steps from PET-MAD (96 atoms): 643 s on 8 vCPUs (Intel Xeon 6975P-C).", "tighter PBEsol relaxations of the phases in our DFT code (96 atoms): 206 s on 8 vCPUs (AMD EPYC 9755).", "PBEsol single points in our DFT code, with a search for lower electronic states (96 atoms): 304 s on 8 vCPUs (AMD EPYC 9755).", "the phases, bands and saddle relaxed again in LDA, in our DFT code, with steps from PET-MAD (96 atoms): 325 s on 8 vCPUs (AMD EPYC 9755).", "tighter LDA relaxations of the phases in our DFT code (96 atoms): 422 s on 8 vCPUs (AMD EPYC 9755).", "LDA single points in our DFT code, with a search for lower electronic states (96 atoms): 238 s on 8 vCPUs (AMD EPYC 9755).", "HSE06 single points in our DFT code, with a search for lower electronic states (96 atoms): 61 s on one H100.", "r²SCAN+rVV10 single points in our DFT code, with a search for lower electronic states, 2 runs (96 atoms): 324 to 377 s each on 8 vCPUs (AMD EPYC 9755)."]}